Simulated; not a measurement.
{"property": "how strain changes a point defect's energies", "host": "C11b MoSi2", "formula": "MoSi2", "defect": "P on a site of Si", "symbol": "P_Si", "method": "Plane-wave PAW DFT, in a supercell of 108 sites with 6×6×4 k-points, Methfessel–Paxton smearing of 0.2 eV and the defect's own symmetry, at 0 K and without vibrations, dispersion or spin–orbit coupling. It started on that site and was rattled and relaxed, and no other site was searched. PBEsol relaxed the atoms to 0.005 eV/Å without strain, and to 0.01 at each strain of the series. r²SCAN and RPBE each moved the atoms again, without strain. Each method has its own lattice and elastic constants, and its cutoff's middle is 390 eV in PBEsol, 450 eV in r²SCAN and 390 eV in RPBE. Each relaxed cell was searched for lower electronic states of that symmetry. A strained one starts from the unstrained structure and magnetic order, so another form may come lower under strain. Dipoles come from the stress less the perfect supercell's, averaged over the defect's own symmetry.", "known_error": "On about 4×4×4 k-points the main method (PBEsol, or RPBE in Fe, Co and Ni) missed 63 measured volumes of solutes and vacancies in elemental metals by just over 25% of their mean size on average, with every clear sign right, which narrowly fails a mark that was set beforehand. It was worst in iron and for both vacancies that were checked, whose contractions came out about twice the measured ones. No compound was checked. The series' departures from straight lines depend on the k-mesh, and are unsure.", "definitions": "Strain and stress are positive in tension. The conventional cell's a lies along x and its b in the plane of x and y, and tensors are listed as xx, yy, zz, yz, xz and xy. The elastic dipole is minus the formation energy's slope in the strain, with the atoms' chemical potentials fixed. The relaxation volume is that energy's slope in the pressure, where 1 Å³ is 6.24 meV/GPa. It's the crystal's change of volume at a fixed number of sites. An atom's listed neighbours are only its nearest, and may leave out bonds that are over about a tenth longer. Under biaxial strain the crystal is a film on the named plane with a free face, and under uniaxial stress a bar along the named direction with free sides, both by linear elasticity.", "notes": ["In this host the slopes under biaxial strain or uniaxial stress may depend on the k-mesh. In three of eight repeats on a finer k-mesh in non-cubic metals, a single defect's slope under biaxial strain or uniaxial stress moved by 12 to 17%, while its volume held."], "host_crystal": {"space_group": "I4/mmm", "a_b_c_Å": {"PBEsol": [3.19, 3.19, 7.82], "r²SCAN": [3.202, 3.202, 7.818], "RPBE": [3.231, 3.231, 7.904]}, "volume_per_atom_Å3": {"PBEsol": 13.27, "r²SCAN": 13.36, "RPBE": 13.75}, "bulk_modulus_GPa": {"PBEsol": 219, "r²SCAN": 218, "RPBE": 198}, "elastic_constants_in_PBEsol_GPa": {"C11": 416, "C12": 121, "C13": 95, "C33": 523, "C44": 206, "C66": 201}}, "structure_in_PBEsol": {"point_group_within_0.04_Å": "4mm", "in_words": "One P has 5 Mo at 2.55 to 2.62 Å and 5 Si at 2.59 to 2.66 Å, and lies on a site of Si, which in the perfect crystal has 10 neighbours at a mean 2.61 Å.", "nearest_atoms_Å": ["P 0.00 0.00 0.00", "Mo -1.57 1.57 1.24", "Mo 1.57 -1.57 1.24", "Mo 1.57 1.57 1.24", "Mo -1.57 -1.57 1.24", "Si 0.00 0.00 2.59", "Mo 0.00 0.00 -2.62", "Si 1.61 -1.61 -1.37", "Si -1.61 1.61 -1.37", "Si -1.61 -1.61 -1.37", "Si 1.61 1.61 -1.37"]}, "Bader_charges_and_volumes_in_PBEsol": "P -0.68 e and 14.3 Å³; the perfect host's Mo +0.04 e and 14.7 Å³; the perfect host's Si -0.02 e and 12.6 Å³", "elastic_dipole_eV": {"PBEsol": [0.3, 0.3, -4.3, 0.0, 0.0, 0.0], "r²SCAN": [0.6, 0.6, -3.8, 0.0, 0.0, 0.0], "RPBE": [0.5, 0.5, -3.9, 0.0, 0.0, 0.0]}, "relaxation_volume_Å3": {"PBEsol": -0.8, "r²SCAN": -0.4, "RPBE": -0.6}, "slopes_of_the_formation_energy": {"meV_per_%_of_biaxial_strain": {"(0 0 1)": {"PBEsol": -22, "r²SCAN": -26, "RPBE": -23}}, "meV_per_%_of_strain_under_uniaxial_stress": {"[1 0 0]": {"PBEsol": -8, "r²SCAN": -10, "RPBE": -9}}}, "agreement_of_the_methods": "Each of the defect's volumes and slopes has 3 methods. Of the 3 that aren't close to zero, they agree on every sign, and their range is a median 18% of the largest size.", "series_in_PBEsol": {"hydrostatic_pressure": {"volume_change_%": [-1.5, 0.0, 1.5], "pressure_GPa": [3.39, 0.0, -3.16], "defect": {"change_in_formation_energy_meV": [-16, 0, 15], "mean_distance_from_P_to_its_5_nearest_Mo_Å": [2.553, 2.565, 2.576]}}, "biaxial_strain_on_(0 0 1)": {"strain_%": [-2.0, -1.0, 0.0, 1.0, 2.0], "stress_GPa": [-10.84, -5.22, 0.0, 4.82, 9.27], "volume_change_per_unit_strain": 1.64, "defect": {"change_in_formation_energy_meV": [40, 21, 0, -22, -46], "mean_distance_from_P_to_its_5_nearest_Mo_Å": [2.543, 2.554, 2.565, 2.576, 2.587]}}, "uniaxial_stress_along_[1 0 0]": {"strain_%": [-1.0, 0.0, 1.0], "stress_GPa": [-3.78, 0.0, 3.65], "volume_change_per_unit_strain": 0.61, "defect": {"change_in_formation_energy_meV": [4, 0, -11], "mean_distance_from_P_to_its_5_nearest_Mo_Å": [2.56, 2.565, 2.569]}}}, "run_times": ["PBEsol relaxation, in the DFT code (108 atoms): 18 s on 32 vCPUs (AMD EPYC).", "PBEsol relaxation and search for lower states of the perfect supercell, in the DFT code (108 atoms): 67 s on 32 vCPUs (AMD EPYC).", "PBEsol relaxation and search for lower states, in the DFT code (108 atoms): 152 s on 32 vCPUs (AMD EPYC).", "PBEsol relaxations and searches for lower states under strain of the perfect supercell, in the DFT code, 3 runs (108 atoms): 133 to 243 s each on 32 vCPUs (AMD EPYC).", "PBEsol relaxations and searches for lower states under strain, in the DFT code, 3 runs (108 atoms): 318 to 563 s each on 32 vCPUs (AMD EPYC).", "r²SCAN relaxation and search for lower states of the perfect supercell, in the DFT code (108 atoms): 162 s on 32 vCPUs (AMD EPYC).", "r²SCAN relaxation and search for lower states, in the DFT code (108 atoms): 276 s on 32 vCPUs (AMD EPYC).", "RPBE relaxation and search for lower states of the perfect supercell, in the DFT code (108 atoms): 75 s on 32 vCPUs (AMD EPYC).", "RPBE relaxation and search for lower states, in the DFT code (108 atoms): 159 s on 32 vCPUs (AMD EPYC)."]}